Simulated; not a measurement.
{"formula": "CaSF", "space_group": "I4/mmm", "property": "band gap under pressure", "method": {"name": "r²SCAN, from cells of slightly less and more volume with the shape and atoms relaxed, at 0 K", "program": "dft", "known_error": "In our tests of r²SCAN on nine mostly stiff crystals without moments, the gap's dE/d ln V was on average 1.0 eV from the measured one and its dE/dP 7 meV per GPa, though a soft crystal's error per GPa can be many times that."}, "notes": ["The remaining notes are on the crystal's structure and ground state.", "The gap in r²SCAN is typically 20 to 30% too narrow, by our tests."], "structure": {"cell": {"a": 3.821, "c": 14.526}, "sites": [["Ca", "4e", 0, 0, 0.1565], ["S", "4e", 0, 0, 0.428], ["F", "4d", 0, 0.5, 0.25]], "relaxed_in": "r²SCAN", "starting_structure": "a guess, made by putting other elements into another crystal's structure, and relaxing or resizing it with learned potentials"}, "values": {"gap_slope_with_pressure_meV_per_GPa": 27.6, "gap_slope_with_log_volume_eV": -1.83, "least_direct_gap_slope_with_log_volume_eV": -1.83, "hydrostatic_bulk_modulus_GPa": 66.3}, "ground_state": {"method": "r²SCAN", "program": "dft", "energy_above_hull_meV_per_atom": 56, "band_gap_eV": 2.28, "magnetic_order": "none"}, "notes_on_the_results": {"notes": ["With 2% less and more volume (steps of 0.02 in ln V), and the shape and atoms relaxed, the pressure changes by +1.38 and −1.27 GPa, which is a bulk modulus of 66.3 GPa. Each 1% of volume changes a by 0.34% and c by 0.32%.", "The r²SCAN gap changes by +36 meV when squeezed and by −37 meV when stretched, so dE/d ln V is −1.83 eV and dE/dP is 27.6 meV per GPa.", "The gap stays direct, so the least direct gap has nearly the same slope.", "The remaining notes are on the crystal's structure and ground state.", "The crystal's relaxation began in space group C2/m with 6 atoms in the primitive cell, and ended within 0.03 Å of the higher symmetry of space group I4/mmm."]}, "run_times": {"this_property": ["r²SCAN relaxation in a fixed cell, 7 runs (6 atoms, 384 k-points): from 4 s (1 step) to 17 s (4 steps) on 16 vCPUs, summing to 75 s.", "r²SCAN single point with band energies, 3 runs (6 atoms, 108 k-points, bands at 77 k-points): 10 s each on 4 vCPUs (Intel Xeon), summing to 30 s.", "Together these used 22 vCPU-minutes."]}}